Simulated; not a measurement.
{"formula": "Zn2P2S6", "space_group": "C2/m", "property": "point defect", "of": {"defect": "F on S's site", "site": ["S", "8j", 0.2474, 0.3345, 0.2474]}, "method": {"name": "r²SCAN+rVV10 supercell at one k-point, searched from several starting structures in PBEsol, corrected for its size, and set against HSE06's band edges", "program": "VASP 6.6.1, with our DFT code for the band edges and the permittivity, and pydefect 0.10.1 for the correction"}, "notes": ["Charges from +1 to −1 were calculated, in a supercell of 50 atoms whose images lie 10.2 Å apart. There, at one mean-value k-point, away from Γ, VASP relaxed eleven defect structures with PBEsol, and then, with r²SCAN+rVV10, the best at each charge that the defect held. A relaxation stops, often at its first step in the second functional, once it is predicted to gain under 4 meV more in the first or 8 meV in the second, and that gain is counted. One that runs out of steps may have up to 50 meV left. The size correction (after Kumagai and Oba) uses a static permittivity of 5.0 to 18.0 by axis. Of two sites it is on the one that is lowest at a charge of +1, by 0.02 eV in PBEsol. Its other charges were started only there, and on another site its levels may differ.", "The remaining notes are on the crystal's structure and ground state.", "The gap in r²SCAN+rVV10 is typically 20 to 30% too narrow, by our tests."], "caution": "Some of these results are doubtful; see the notes after them.", "structure": {"cell": {"a": 5.946, "b": 10.297, "c": 6.758, "beta": 106.93}, "sites": [["Zn", "4g", 0, 0.1674, 0], ["P", "4i", 0.4434, 0, 0.8303], ["S", "4i", 0.2505, 0, 0.2462], ["S", "8j", 0.2474, 0.3345, 0.2474]], "relaxed_in": "r²SCAN+rVV10", "starting_structure": "a calculated one from the Materials Project"}, "values": {"host_band_gap_eV": 3.18, "stable_charges": [1, -1], "transition_levels": [{"charges": "+1/-1", "above_valence_band_eV": 1.4, "below_conduction_band_eV": 1.78}], "formation_energy_with_fermi_level_at_valence_band_top_eV": {"+1": -0.32, "-1": 2.48}, "formation_energy_with_fermi_level_in_mid_gap_eV": 0.89, "growth_for_these_energies": {"favours_the_defect": "most", "chemical_potentials_from_elements_at_0_K_eV": {"F": -3.43, "S": -0.34}, "in_equilibrium_with": ["solid ZnS from the Materials Project", "solid PS (structure by analogy)", "solid PSF₃ (structure by analogy)"]}}, "ground_state": {"method": "r²SCAN+rVV10", "program": "our DFT code", "energy_above_hull_meV_per_atom": 0, "magnetic_order": "none"}, "notes_on_the_results": {"notes": ["Aligned by the mean electrostatic potential, HSE06's valence-band top lies 0.43 eV below r²SCAN+rVV10's, and its conduction-band bottom 0.21 eV above r²SCAN+rVV10's, whose gap is 2.54 eV with the supercell's settings. Unless it is said below, a deep level stays put while those edges move, so its depth changes by that edge's shift.", "The level (+1/−1) takes more than one electron at once (negative U), and there the charge 0 lies 0.46 eV higher with its hole self-trapped (and its self-interaction taken out).", "At a charge of +1, it has 1 P at 1.60 Å, where S had 1 P at 2.03 Å, and lies 0.6 Å off the site. At a charge of −1, it has 2 Zn at 2.01 Å, where S had 1 P at 2.03 Å (of which 1 P is now 2.63 Å away), and lies 1.0 Å off the site.", "The following capture's numbers are only for information, and aren't settled, since one of its two states is never stable. At a charge of 0 the defect can capture an electron from the conduction-band bottom, which frees 2.24 eV. The atoms then move, by 3.2 amu^½ Å in mass-weighted distance, and give 0.82 eV to phonons, so the emission peaks at 1.42 eV. Of that relaxation, 0.20 eV is the correction for the cell's size, mostly for the ions' polarisation beyond it. The motion and its forces are only those within the cell. By the forces that set off that motion, the phonons' mean energy is 39 meV, and so the Huang–Rhys factor is 21. That makes the band 0.42 eV wide at half its height in the cold, and 0.53 eV at 300 K. The two states' parabolas cross 0.61 eV up, which is the classical barrier to capture without light. Any error in HSE06's gap passes into these energies. This capture is at the level (0/−1), 0.94 eV above the valence-band top and 2.24 eV below the conduction-band bottom. That isn't among the levels above, since the state at a charge of 0 misses being stable by 0.46 eV where it comes nearest. In that state the hole traps itself. 33% of its orbital is on one P, with 30% in all on two S and 7% on one F nearby. The P's 2 bonds to S, of 2.10 Å, shorten by 0.08 Å, and its bond to P, of 2.23 Å, shortens by 0.02 Å. The P moves 0.23 Å relative to those neighbours.", "With the Fermi level at the valence-band top, the formation energy is 1.54 eV at a charge of 0. By these runs that charge is never stable.", "F₂ is taken as no richer than at 1000 K and 1 bar, and all else is at 0 K. With the Fermi level less than 0.32 eV above the valence-band top, or less than 0.70 eV below the conduction-band bottom, its energy is below zero, so it would form until it had pushed the Fermi level back.", "Only the nearest neighbours are listed, so longer bonds may be left out. HSE06 often makes so wide a gap too narrow, by a few tenths of an eV or, in the widest, by over 2 eV, so levels may lie further from one edge or both than is given, and one just inside the true gap may be missed. The edges' error also passes into the formation energies of charged states, and of those with a shallow or localised carrier."], "on_the_method": {"known_error": "Twenty donors' levels were 0.15 eV from measured ones on average, but the seven deeper than 0.1 eV were 0.4 off and the worst 1.4; formation energies were 0.5 eV off for Schottky and Frenkel pairs, nearly all in halides, and a like calculation of neutral oxygen vacancies was 0.8 eV off."}}, "run_times": {"this_property": ["Our DFT code, r²SCAN single point, 2 runs (10 atoms): 4 s (48 k-points) and 12 s (192 k-points) on 4 vCPUs.", "Our DFT code, r²SCAN single point with band energies, 3 runs (10 atoms, 48 k-points): from 10 s (bands at 54 k-points) to 14 s (bands at 119 k-points) on 4 vCPUs, summing to 37 s.", "Our DFT code, HSE06 single point with band energies (10 atoms, 48 k-points, bands at 6 k-points): 75 s on 16 vCPUs (AMD EPYC).", "Our DFT code, r²SCAN single point with band energies (10 atoms, 100 k-points, bands at 4 k-points): 10 s on 4 vCPUs (AMD EPYC).", "Our DFT code, r²SCAN DFPT Γ-point phonons, permittivity and Born charges with their ground state (10 atoms, 84 k-points, further k-points of its own for the field's response): 5 s on one H100 GPU.", "pydefect, finite-size charge corrections, 38 runs: 2 to 6 s each on 4 vCPUs (AMD EPYC), summing to 2.8 min.", "Its runs, timed or not, include those on the perfect crystal, and any on an element, but not those behind its hull of competing phases."]}}